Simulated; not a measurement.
{"formula": "Cs2AuCl", "space_group": "Cmcm", "property": "effective masses", "method": {"name": "r²SCAN+rVV10 without spin–orbit coupling or phonons, as the bare bands' conductivity masses, averaged over each edge's carriers at 300 K", "program": "The DFT code and BoltzTraP2 26.3.1", "known_error": "In our tests against HSE06 with spin–orbit coupling, r²SCAN's mean masses were 8% off for the electrons of 12 semiconductors and 13% off for the holes of nine, which were mostly too light."}, "notes": ["A carrier's mass is the harmonic mean over directions.", "The distance to the next band is the least at one k-point, among the states within 0.1 eV of the edge.", "Values are capped at 50 mₑ. A heavier mass is only rough, and the interpolation's noise can make it far too light.", "Coordinates of k are in the reciprocal axes of the conventional cell."], "caution": "The crystal's structure or ground state is in some doubt; see the notes after the results.", "structure": {"cell": {"a": 4.954, "b": 26.715, "c": 4.865}, "sites": [["Cs", "4c", 0, 0.0648, 0.25], ["Cs", "4c", 0, 0.319, 0.25], ["Au", "4c", 0, 0.4682, 0.25], ["Cl", "4c", 0, 0.191, 0.25]], "relaxed_in": "r²SCAN+rVV10", "starting_structure": "a calculated one from the Alexandria database"}, "values": {"electron_mass_mₑ": 0.73, "electron_masses_by_direction_mₑ": {"along c": 0.41, "along a": 0.61, "along b": 35}, "electron_density_of_states_mass_mₑ": 1.4, "effective_density_of_conduction_states_at_300_K_per_cm3": 4e+19, "conduction_bottom_at": "near k = (0.5, 0, 0)", "distance_to_the_next_conduction_band_eV": 0.81, "hole_mass_mₑ": 0.52, "hole_masses_by_direction_mₑ": {"along c": 0.32, "along a": 0.37, "along b": "over 50"}, "hole_density_of_states_mass_mₑ": 1.0, "effective_density_of_valence_states_at_300_K_per_cm3": 2.6e+19, "valence_top_at": "near k = (0.5, 0, 0)", "distance_to_the_next_valence_band_eV": 2.24}, "ground_state": {"method": "r²SCAN+rVV10", "program": "dft", "energy_above_hull_meV_per_atom": 34, "magnetic_order": "none"}, "notes_on_the_results": {"notes": ["Holes, whose edge lies at a point near k = (0.5, 0, 0): 0.32 mₑ along c, 0.37 along a and 2500 along b, with a harmonic mean of 0.52. Their density-of-states mass, with all bands and valleys, is 1.03 mₑ. At the edge's own wavevector, the next band lies 2.38 eV lower. Among the states within 0.1 eV of the edge, that vertical distance falls to about 2.24 eV.", "The remaining notes are on the crystal's structure and ground state.", "In our tests on compounds of Rh, Ir, Pd, Pt or Au with oxygen or a halogen, so narrow a gap in r²SCAN+rVV10 was typically 45 to 65% narrower than HSE06's, which may itself be too wide."]}, "run_times": {"this_property": ["r²SCAN+rVV10 single point with band energies, 6 runs (8 atoms, 80 k-points): from 5 s (bands at 50 k-points) to 23 s (bands at 254 k-points) on 16 vCPUs, summing to 72 s.", "r²SCAN+rVV10 single point with band energies (8 atoms, 80 k-points, bands at 2 k-points): 8 s on 4 vCPUs (AMD EPYC).", "BoltzTraP2, band interpolation and Boltzmann transport (8 atoms, 2 bands, 604 irreducible k-points): 21 s on 4 vCPUs (Intel Xeon).", "Together these used 21 vCPU-minutes."]}}